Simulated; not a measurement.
{"formula": "Ba2Zn3Ga4Ge", "space_group": "P-4m2", "property": "relaxed structure and formation energy", "method": {"name": "r²SCAN", "program": "dft", "known_error": "On alloys and other crystals with few anions or none in our tests, it missed measured formation enthalpies by 0.05 eV per atom and volumes by 1.5% on average. Its competing phases and elements may have used any of our builds. Put on one zero, their energies agreed within 0.13 meV per atom in nine of ten, but about one magnetic run in fifty ended in another state."}, "notes": ["A learned potential took the relaxation's first steps, and DFT finished it. No distortion of lower symmetry was looked for, except any that an order of spins or orbitals brings, so the crystal may be unstable against one.", "The hull is built from a list of measured and predicted phases of these elements, in the same method. Most of those were relaxed by a learned potential and then loosely by DFT, which in a few left the potential's cell as it was.", "The states at the Fermi level are averaged over about 0.1 eV.", "A label such as Zn1 counts that element's sites, in the structure's order.", "The formation energy is relative to bcc Ba, hcp Zn, α-Ga and diamond Ge.", "Our list of phases has no other structure of this formula, so none was compared."], "values": {"formation_energy_eV_per_atom": -0.397, "energy_above_hull_meV_per_atom": 63, "cohesive_energy_eV_per_atom": 2.77, "band_gap_eV": 0.0, "states_at_fermi_level_per_eV_per_atom": 0.34, "unenhanced_sommerfeld_coefficient_mJ_per_K2_per_mol_of_atoms": 0.8, "density_g_per_cm3": 6.21, "volume_Å3_per_atom": 22.0, "magnetic_order": "none", "dimensions_of_bonding": 3, "is_polar": false, "nearest_neighbours_Å": {"Zn–Ga": 2.64, "Ga–Ge": 2.66, "Ba–Ga": 3.41}, "neighbours": {"Ba": "8 Ga (4 at 3.41 and 4 at 3.56 Å), 6 Zn (4 at 3.45 and 2 at 3.51 Å) and 2 Ge at 3.51 Å", "Zn1": "4 Ga at 2.66 Å, 4 Ge at 3.17 Å and 4 Ba at 3.51 Å [distorted cuboctahedron]", "Zn2": "5 Ga at 2.64 Å and 4 Ba at 3.45 Å", "Ga1 and Ga2": "4 Zn at 2.64 Å, 4 Ga at 3.17 Å and 4 Ba at 3.56 Å [distorted cuboctahedron]", "Ga3": "3 Zn (1 at 2.64 and 2 at 2.66 Å), 2 Ge at 2.66 Å and 4 Ba at 3.41 Å", "Ge": "4 Ga at 2.66 Å, 4 Zn at 3.17 Å and 4 Ba at 3.51 Å [distorted cuboctahedron]"}, "lowest_mixture_of_other_formulas": [{"formula": "BaGa4", "space_group": "I4/mmm", "share_of_atoms": 0.5, "formation_energy_eV_per_atom": -0.509, "structure_is_from": "the Materials Project"}, {"formula": "BaZn13", "space_group": "Fm-3c", "share_of_atoms": 0.255, "formation_energy_eV_per_atom": -0.216, "structure_is_from": "the Materials Project"}, {"formula": "Ba3Zn2Ge4", "space_group": "C2/m", "share_of_atoms": 0.164, "formation_energy_eV_per_atom": -0.62, "structure_is_from": "Alexandria"}, {"formula": "BaZnGe", "space_group": "P6_3/mmc", "share_of_atoms": 0.082, "formation_energy_eV_per_atom": -0.596, "structure_is_from": "the Materials Project"}], "energy_above_that_mixture_meV_per_atom": 63}, "structure": {"cell": {"a": 4.483, "c": 10.946}, "sites": [["Ba", "2g", 0, 0.5, 0.2469], ["Zn", "1a", 0, 0, 0], ["Zn", "2g", 0, 0.5, 0.6278], ["Ga", "1c", 0.5, 0.5, 0.5], ["Ga", "1d", 0, 0, 0.5], ["Ga", "2g", 0, 0.5, 0.8689], ["Ge", "1b", 0.5, 0.5, 0]], "relaxed_in": "r²SCAN", "before_relaxation": {"source": "a calculated one from the Alexandria database", "space_group": "P-4m2", "cell": {"a": 4.571, "c": 10.939}, "sites": [["Ba", "2g", 0, 0.5, 0.2475], ["Zn", "1a", 0, 0, 0], ["Zn", "2g", 0, 0.5, 0.6275], ["Ga", "1c", 0.5, 0.5, 0.5], ["Ga", "1d", 0, 0, 0.5], ["Ga", "2g", 0, 0.5, 0.8695], ["Ge", "1b", 0.5, 0.5, 0]]}}, "notes_on_the_results": {"notes": ["No lower state came from starting with parallel spins."]}, "run_times": {"relaxation_and_ground_state": ["The learned potential PET-MAD, first guess at the structure, which DFT may not use (10 atoms): 12 s on 4 vCPUs (AMD EPYC).", "r²SCAN single point, 5 runs (10 atoms): from 12 s (144 k-points, light settings) to 22 s (384 k-points) on 4 vCPUs (AMD EPYC), summing to 88 s.", "r²SCAN relaxation, 2 runs (10 atoms, 5 steps): 12 s (192 k-points) and 17 s (384 k-points) on 16 vCPUs.", "r²SCAN single point with band energies (10 atoms, 196 k-points, bands at 121 k-points): 16 s on 16 vCPUs (AMD EPYC).", "Together these used 19 vCPU-minutes."]}}